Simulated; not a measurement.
{"fragment": "CHCHCHCCH", "formula": "C5H4", "face": "NbSi₂(10-12)", "about": "Part of a network of reactions for the thermal atomic layer deposition of NbSi2 on itself. The slab was cut from the crystal at rev-vdW-DF2's lattice (a = 4.810, c = 6.607 Å), and is 7.6 Å thick, with its lowest 52% of atoms held and Si outermost. In rev-vdW-DF2 it had the lowest surface energy, by only 1 to 3%, of 24 endings of 6 low-index faces that aren't polar, each in its smallest cell, at chemical potentials midway between those of the film's equilibria with its two neighbouring solids. In rev-vdW-DF2's tests of this slab with Cl, CO and an adatom, a finer k-mesh than the energies' moved an energy of adsorption by up to 0.006 eV (0.5%), a wider cell (where the site was the same) by 0.01 eV (1.0%), and more held layers by 0.03 eV (2.5%), where the percentages are of those energies' mean size.", "method": "Plane-wave PAW DFT. rev-vdW-DF2 made the structures and vibrations, from starts that learned potentials proposed, and r²SCAN+rVV10, optB88-vdW and RPBE are single points on those structures. optB88-vdW is close kin to rev-vdW-DF2, so their agreement shows little, and RPBE has no dispersion, so it binds large fragments too weakly. A star marks what is adsorbed. Each fragment is alone in its cell on a clean face, where a film that grows is crowded and rough. Energies are electronic, with no zero-point energy unless they say so. The slab is Nb27Si60, with its lowest 45 atoms held, in a cell of 1.53 nm² by 25 Å, with a dipole correction. Its k-mesh is 2×2 shifted for structures and 3×3 shifted for energies, which are extrapolated from a Gaussian smearing of 0.2 eV. Each energy had a search for lower electronic states. rev-vdW-DF2's also tested for a magnet, and the other methods have spin only where it found one. Free molecules and solids were relaxed in rev-vdW-DF2 too, in cells and meshes of their own, and each method has one cutoff for them and the slab. Atoms count as bonded within 1.22 times the sum of their covalent radii plus 0.1 Å, and hollows of different stacking aren't told apart. Wavenumbers are with the slab held still, so by the reduced mass the stretch of a bond to one of its atoms is too low, by up to about half where that atom is much the lighter.", "search": "The learned potential PET-MAD relaxed 112 starts, which were made by docking it at random sites. It then tried 96 changes to the lowest. Another learned potential relaxed 144 more starts. DFT relaxed 3 of the proposed structures.", "known_errors": ["Against 9 binding energies of H, O and small molecules on Ru, Rh and Ir, derived from measurements, the mean absolute error was 0.33 eV (29% of the mean size) in rev-vdW-DF2, 0.49 (43%) in r²SCAN+rVV10, 0.33 (29%) in optB88-vdW and 0.29 (25%) in RPBE. In rev-vdW-DF2, all of them were too strong. RPBE's error is mostly that of NH₃ and two alkanes, which it binds too weakly or not at all. In rev-vdW-DF2, 7 differences between them of over 0.2 eV (0.61 on average) were 25% off, and 100% had the right sign. So rev-vdW-DF2 missed our pass mark (0.2 eV and 25%, with differences under 50% off and 85% right in sign). Trends between faces are barely tested. No measured case had a halogen, a precursor or a large ligand, or was on Mo or a compound.", "A random 75 early fragments were searched again, about three times as hard and from another seed. In rev-vdW-DF2 that found a state over 0.1 eV lower (3% of a mean formation energy) in 6 of them, by at most 0.8 eV. The larger ones among them had had about 50 to 65 starts on PET-MAD, where later ones have 112."], "first_starts_that_became_something_else_on_PET-MAD": {"cyclo[CCHCHCHCH]*": 3, "CHCCHCCH* + H*": 1}, "formation_energy_eV": {"reaction": "5 CH4(g) → CHCHCHCCH* + 8 H2(g)", "rev-vdW-DF2": 4.78, "r²SCAN+rVV10": 5.53, "optB88-vdW": 4.74, "RPBE": 6.54, "range": "1.80 eV, 33% of their mean size (0.79 eV without RPBE)", "signs": "agree"}, "in_rev-vdW-DF2": {"bonded": "C to 1 Nb and 1 Si (×3); C to 1 Nb", "bonds_to_the_slab_Å": {"C1–Si(s)": [1.84], "C1–Nb(s)": [2.35], "C3–Si(s)": [1.9], "C3–Nb(s)": [2.33], "C6–Nb(s)": [2.46], "C8–Si(s)": [1.86], "C8–Nb(s)": [2.41]}, "own_bonds_Å": {"C1–H2": 1.1, "C1–C3": 1.42, "C3–C4": 1.43, "C4–H5": 1.1, "C4–C6": 1.44, "C6–H7": 1.09, "C6–C8": 1.41, "C8–H9": 1.09}, "bader_charge_e": -2.73, "bader_charges_e": {"C1": -0.92, "H2": 0.04, "C3": -0.81, "C4": -0.13, "H5": 0.05, "C6": -0.15, "H7": 0.05, "C8": -0.9, "H9": 0.05}, "work_function_eV": {"clean": 4.98, "with_it": 4.62}, "d_band_centre_of_the_bonded_atoms_when_clean_eV": 0.62, "largest_move_of_a_slab_atom_Å": 0.61, "wavenumbers_cm-1": "176 212 315 334 358 442 479 526 588 672 719 746 748 806 868 992 1021 1099 1164 1202 1293 1358 1393 3017 3034 3073 3117", "poses_and_their_eV_above_it_on_the_structures_mesh": [["C to 1 Nb and 1 Si (×3); C to 1 Nb", 0.0], ["C to 1 Nb and 1 Si; C to 2 Nb and 1 Si (×2); C to 1 Nb (×2); H to 1 Nb", 0.17], ["C to 1 Nb and 1 Si (×3)", 0.52]], "structure_Å": "C1 0.00 0.00 0.81; H2 -0.96 0.15 1.32; C3 0.70 -1.21 1.02; C4 0.10 -2.42 1.49; H5 -0.93 -2.45 1.85; C6 0.99 -3.52 1.77; H7 0.66 -4.34 2.42; C8 2.32 -3.31 1.36; H9 3.14 -3.94 1.70; Nb(s) -0.20 -1.33 -1.12; Si(s) 0.69 1.27 -0.34; Si(s) 2.48 -1.67 0.50; Nb(s) 1.19 -4.19 -0.59"}, "run_times": ["a search for a fragment's poses with the learned potential PET-MAD (96 atoms): 918 s on 16 vCPUs (Intel Xeon).", "relaxations with a learned potential, and not DFT (96 atoms): 18 s on one shared H100.", "rev-vdW-DF2 relaxation of a slab, 4 runs (87 to 96 atoms): 33 to 116 s each on 16 vCPUs (AMD EPYC).", "rev-vdW-DF2 single point on a slab, with a search for lower electronic states, 3 runs (87 to 96 atoms): 16 to 247 s each on 16 vCPUs (AMD EPYC).", "r²SCAN+rVV10 single point on a slab, with a search for lower electronic states, 2 runs (87 to 96 atoms): 89 to 333 s each on 16 vCPUs (AMD EPYC, Intel Xeon).", "optB88-vdW single point on a slab, with a search for lower electronic states, 2 runs (87 to 96 atoms): 48 to 80 s each on 16 vCPUs (AMD EPYC, Intel Xeon).", "RPBE single point on a slab, with a search for lower electronic states, 2 runs (87 to 96 atoms): 24 to 82 s each on 16 vCPUs (AMD EPYC, Intel Xeon).", "rev-vdW-DF2 force constants of an adsorbate by finite differences in the DFT code, 2 runs (96 atoms): 461 to 1,134 s each on 16 vCPUs (AMD EPYC, Intel Xeon)."]}